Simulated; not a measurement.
{"formula": "NaTl2PaS4", "space_group": "P2/m", "property": "spin–orbit splittings at the band edges", "method": {"name": "r²SCAN with spin–orbit coupling", "program": "dft", "known_error": "In our tests on 11 semiconductors with no atom heavier than tellurium, r²SCAN's split-off energies were typically 5% under the measured ones (in Carrier and Wei, arXiv:cond-mat/0403409), while its gaps are usually too narrow, and its spin splittings have had only one test against measurement (Sakano et al., arXiv:1205.3005)."}, "notes": ["The bands, and so the gap, were made self-consistent with spin–orbit coupling, with no atom moved.", "The crystal has an inversion, which with time reversal keeps every level twofold, so no band's spins are split.", "Coordinates of k are in the reciprocal axes of the conventional cell.", "The remaining notes are on the crystal's structure and ground state.", "Few compounds of Pa have been made, so a missing competing phase is likelier than usual.", "Without spin–orbit coupling, a narrow gap in r²SCAN+rVV10 of a compound of Sb, Te, Hg or Tl can be too wide as well as too narrow.", "With spin–orbit coupling a gap in r²SCAN+rVV10 is usually too narrow, so it needn't be nearer the real one than the gap without."], "structure": {"cell": {"a": 6.864, "b": 4.091, "c": 7.724, "beta": 107.11}, "sites": [["Na", "1a", 0, 0, 0], ["Tl", "1f", 0, 0.5, 0.5], ["Tl", "1g", 0.5, 0, 0.5], ["Pa", "1e", 0.5, 0.5, 0], ["S", "2m", 0.2835, 0, 0.8014], ["S", "2n", 0.2661, 0.5, 0.2029]], "relaxed_in": "r²SCAN+rVV10", "starting_structure": "a calculated one from the Alexandria database"}, "values": {"r²SCAN_gap_without_the_coupling_eV": 1.1, "r²SCAN_gap_with_the_coupling_eV": 0.87, "valence_top_at": "zone-boundary point k = (0, 0, 0.5)", "conduction_bottom_at": "zone-boundary point k = (0.5, 0.5, −0.5)", "valence_spin_splitting_meV": 0, "valence_spin_splitting_coefficient_α_eV_Å": 0, "conduction_spin_splitting_meV": 0, "conduction_spin_splitting_coefficient_α_eV_Å": 0}, "ground_state": {"method": "r²SCAN+rVV10", "program": "dft", "energy_above_hull_meV_per_atom": 0, "magnetic_order": "none"}, "notes_on_the_results": {"notes": ["Without the coupling, neither edge is a threefold level that lies clear of the other bands, so no split-off energy is given."]}, "run_times": {"this_property": ["r²SCAN single point, 2 runs (8 atoms): 5 s (50 k-points) and 9 s (200 k-points) on 4 vCPUs (AMD EPYC).", "r²SCAN single point with band energies, 2 runs (8 atoms, 50 k-points): 8 s (bands at 41 k-points) and 10 s (bands at 112 k-points) on 4 vCPUs (AMD EPYC).", "r²SCAN+SOC single point with band energies (8 atoms, 50 k-points, with a search for the band edges over many further k-points): 9 s on 16 vCPUs (Intel Xeon).", "Together these used 4.5 vCPU-minutes."]}}